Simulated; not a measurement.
{"formula": "Sc4O", "space_group": "Cmce", "property": "core-level shift in X-ray photoemission", "of": {"line": "O 1s", "reference": "IrO₂, in space group 136"}, "method": {"name": "r²SCAN without spin–orbit coupling, with a core electron lifted to the Fermi level on one atom in a supercell of 60 atoms, and the valence electrons relaxed (ΔSCF). Our own script subtracts the reference crystal's result", "program": "VASP 6.6.1", "known_error": "Our only tests on magnets were ten lines of Fe, Co, Ni, NiO, Co₃Sn₂S₂, CuBi₂O₄ and VN (to which r²SCAN gives moments), of which divalent Cu's lay 1.5 eV below the measured one, and the others from 0.7 below to 0.4 above, while in ionic oxides without moments most lines were about 1 eV too high."}, "notes": ["The spins were started in the crystal's ferromagnetic order. The reference, IrO₂, is calculated with no moments allowed, so any shift includes what the moments themselves do.", "A positive shift is a higher binding energy than the reference's. The initial-state part is from the level's depth in the ground state, and the screening part is positive where the hole is screened less well than in the reference. Satellites, vibrations and surfaces are left out.", "The level's depth is from the crystal's own cell, and the screening part from two runs of the supercell with the same settings, with the hole and without. There the hole's atom is a species of its own, and the others may have softer PAW files.", "The reference was calculated at its measured structure.", "The remaining notes are on the crystal's structure and ground state.", "r²SCAN can give a metal moments that are too large, or that the real one lacks, and can choose the wrong order."], "caution": "The crystal's structure or ground state is in some doubt; see the notes after the results.", "structure": {"cell": {"a": 6.4, "b": 11.4, "c": 5.305}, "sites": [["Sc", "8e", 0.25, 0.0706, 0.25], ["Sc", "8f", 0, 0.1681, 0.7818], ["O", "4a", 0, 0, 0]], "relaxed_in": "r²SCAN", "starting_structure": "a calculated one from the Alexandria database"}, "values": {"binding_energy_from_the_fermi_level_eV": 531.21, "binding_energy_shift_eV": 1.21, "initial_state_part_eV": 0.73, "screening_part_eV": 0.48, "counted_from": "the Fermi level", "reference_counted_from": "the Fermi level"}, "ground_state": {"method": "r²SCAN", "program": "our DFT code", "energy_above_hull_meV_per_atom": 20, "magnetic_order": "ferromagnetic", "kind_of_order_is_decided_in_this_method": false}, "notes_on_the_results": {"notes": ["The remaining notes are on the crystal's structure and ground state.", "The magnetic order is undecided, since the lowest states are too close to rank with confidence."]}, "run_times": {"this_property": ["VASP, r²SCAN ground state with its core levels, 2 runs: 61 s (6 atoms, 1,408 k-points) and 7.9 min (10 atoms, 504 k-points, spin-polarised) on 16 vCPUs (AMD EPYC).", "VASP, r²SCAN ΔSCF core-level binding energy from a ground state and a core-hole run, 2 runs: 15 min (48 atoms, 75 k-points) and 61 min (60 atoms, 3×3×3 k-mesh, spin-polarised) on 16 vCPUs.", "Together these used 23 vCPU-hours.", "Its runs, timed or not, include those on its reference."]}}